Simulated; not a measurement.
{"formula": "CuSbS3", "space_group": "R-3", "property": "point defect", "of": {"defect": "Sb on Cu's site"}, "method": {"name": "r²SCAN+rVV10 supercell at one k-point, searched from several starting structures in PBEsol, corrected for its size, and set against HSE06's band edges", "program": "VASP 6.6.1, with our DFT code for the band edges and the permittivity, and pydefect 0.10.1 for the correction"}, "notes": ["Only the nearest neighbours are listed, so longer bonds may be left out.", "The remaining notes are on the crystal's structure and ground state.", "r²SCAN+rVV10 puts Cu's and Ag's filled d levels too high, so such a compound's gap is typically 0.6 to 1.1 eV too narrow, and can close."], "caution": "Some of these results are doubtful; see the notes after them.", "values": {"host_band_gap_eV": 0.87, "stable_charges": [2, 1, 0], "further_charges_may_be_stable": true, "transition_levels": [{"charges": "+2/+1", "above_valence_band_eV": 0.83, "below_conduction_band_eV": 0.04, "kind": "shallow donor"}, {"charges": "+1/0", "above_valence_band_eV": 0.86, "below_conduction_band_eV": 0.01, "kind": "shallow donor"}], "formation_energy_with_fermi_level_at_valence_band_top_eV": {"+2": -0.54, "+1": 0.29, "0": 1.15}, "formation_energy_with_fermi_level_in_mid_gap_eV": 0.33, "growth_for_these_energies": {"favours_the_defect": "most", "chemical_potentials_from_elements_at_0_K_eV": {"Sb": -0.76, "Cu": -0.59}, "in_equilibrium_with": ["the phases into which the crystal would decompose, in its place", "solid CuS₂ from the Materials Project", "solid Sb₂S₃ from the Materials Project", "solid Cu₉Sb₄S₁₂ (structure by analogy)"]}}, "structure": {"cell": {"a": 6.282, "c": 18.16}, "sites": [["Cu", "6c", 0, 0, 0.0752], ["Sb", "6c", 0, 0, 0.3345], ["S", "18f", 0.0033, 0.3522, 0.9168]], "relaxed_in": "r²SCAN+rVV10", "starting_structure": "a calculated one from the Alexandria database"}, "ground_state": {"method": "r²SCAN+rVV10", "program": "our DFT code", "energy_above_hull_meV_per_atom": 38, "magnetic_order": "none"}, "notes_on_the_results": {"notes": ["Charges from +4 to +2 were calculated, in a supercell of 60 atoms whose images lie 11.3 Å apart. There, at one mean-value k-point, away from Γ, VASP relaxed ten defect structures with PBEsol, and then, with r²SCAN+rVV10, the best at each charge that the defect held. A relaxation stops, often at its first step in the second functional, once it is predicted to gain under 4 meV more in the first or 8 meV in the second, and that gain is counted. One that runs out of steps may have up to 50 meV left. The size correction (after Kumagai and Oba) uses a static permittivity of 7.3 to 18.4 by axis, from our DFT code's perturbation theory with r²SCAN. That functional gives this crystal a direct gap of only 0.34 eV, so the permittivity is a rough one, from a coarse k-mesh that avoids the points of high symmetry.", "Aligned by the mean electrostatic potential, HSE06's valence-band top lies 0.46 eV below r²SCAN+rVV10's, and its conduction-band bottom 0.11 eV above r²SCAN+rVV10's, whose gap is 0.30 eV with the supercell's settings. These values leave out spin–orbit coupling, which narrows the ground state's gap by 0.02 eV. Unless it is said below, a deep level stays put while those edges move, so its depth changes by that edge's shift.", "The level (+2/+1) is shallow: no supercell had that charge, and a hydrogen-like model with a calculated band mass of 0.13 free-electron masses binds it by roughly 0.039 eV. The level (+1/0) is shallow: no supercell had that charge, and a hydrogen-like model with a calculated band mass of 0.13 free-electron masses binds it by under 0.01 eV.", "At a charge of +2, it has 6 S at 2.56 to 2.86 Å, where Cu had 3 S at 2.21 Å, and lies 1.2 Å off the site.", "These energies put the crystal 38 meV per atom above its competing phases of other formulas, so it is taken as level with them, which narrows the chemical potentials' range or fixes them.", "No run was made at a charge of +1 and 0, so a deeper state there isn't ruled out. No run was made at a negative charge, since the search stops where PBEsol shows no level of the defect's own for more electrons, so such a state isn't ruled out.", "With the Fermi level less than 0.27 eV above the valence-band top its energy is below zero, so it would form until it had pushed the Fermi level back. The supercell's shape and volume were held, and the strain around this Sb reaches its images, so the formation energies may be too high or too low."], "on_the_method": {"known_error": "This sort of defect wasn't checked systematically, but donors' levels deeper than 0.1 eV were 0.4 eV from measured ones on average, and anion vacancies' 0.6 eV; formation energies were 0.5 eV off for Schottky and Frenkel pairs, nearly all in halides, and a like calculation of neutral oxygen vacancies was 0.8 eV off."}}, "run_times": {"this_property": ["Our DFT code, r²SCAN single point, 2 runs (10 atoms): 8 s (4×4×4 k-mesh) and 12 s (200 k-points) on 4 vCPUs (AMD EPYC).", "Our DFT code, r²SCAN single point with band energies (10 atoms, 100 k-points, bands at 112 k-points): 9 s on 16 vCPUs (AMD EPYC).", "Our DFT code, r²SCAN single point with band energies (10 atoms, 100 k-points, bands at 13 k-points): 15 s on 4 vCPUs (AMD EPYC).", "Our DFT code, HSE06 single point with band energies (10 atoms, 81 k-points, bands at 2 k-points): 77 s on 16 vCPUs (AMD EPYC).", "Our DFT code, HSE06 single point (10 atoms, 81 k-points): 57 s on 16 vCPUs (AMD EPYC).", "Our DFT code, r²SCAN single point with band energies (10 atoms, 98 k-points, bands at 4 k-points): 6 s on 4 vCPUs (AMD EPYC).", "Our DFT code, r²SCAN DFPT permittivity and Born charges with their ground state (10 atoms, 50 k-points): 2.4 min on 16 vCPUs (AMD EPYC).", "Our DFT code, r²SCAN DFPT Γ-point phonons with their ground state (10 atoms, 50 k-points): 8.3 min on 16 vCPUs (AMD EPYC).", "pydefect, finite-size charge corrections, 11 runs: 2 to 3 s each on 4 vCPUs (AMD EPYC), summing to 25 s.", "Its runs, timed or not, include those on the perfect crystal, and any on an element, but not those behind its hull of competing phases."]}}